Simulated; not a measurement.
{"material": "amorphous In₉₁Zn₉ oxide", "nominal_atomic_percent": {"In": 37.07, "O": 59.27, "Zn": 3.67}, "how_its_cells_were_made": "The learned potential PET-MAD-S 1.6 cooled 6 melts of about 102 atoms (starting temperature 3000 to 3500 K) at 66 to 700 K/ps, with its pressure corrected to DFT's, to 45% of their starting temperature, and then to 300 K in a few ps. VASP, in r²SCAN+rVV10 without spin, then relaxed each glass's atoms and volume at 0 K. Springs kept the hot anions from pairing. So fast a quench leaves more disorder than a real glass has, and the composition may really crystallise or unmix.", "cell": "Number 1 of 6. One cell's values scatter about the glass's.", "atoms_in_the_cell": {"In": 38, "O": 61, "Zn": 4}, "structure": {"method": "A learned potential's quench, last relaxed in r²SCAN+rVV10 by our DFT code.", "cubic_cell_side_angstrom": 11.045, "positions_angstrom": {"In": [[2.39, 7.53, 9.89], [5.54, 0.24, 2.61], [9.4, 3.38, 6.24], [5.88, 3.35, 0.26], [2.53, 2.26, 10.9], [1.01, 6.91, 6.36], [9.46, 6.21, 4.0], [10.97, 2.99, 1.57], [6.7, 9.91, 8.3], [7.72, 0.62, 0.32], [0.84, 6.08, 1.81], [9.05, 0.3, 3.51], [1.08, 4.18, 4.63], [3.28, 4.54, 8.1], [4.02, 2.62, 5.16], [6.75, 3.22, 8.29], [1.75, 10.23, 8.17], [6.9, 1.1, 5.85], [1.33, 0.84, 4.92], [8.64, 5.68, 0.12], [10.89, 10.69, 0.31], [4.53, 7.7, 7.39], [7.87, 6.48, 7.93], [10.2, 8.52, 9.24], [3.88, 10.03, 5.26], [0.73, 9.16, 3.44], [8.58, 8.57, 1.63], [3.52, 4.22, 2.18], [6.71, 8.46, 4.91], [5.6, 6.63, 10.37], [9.64, 9.24, 6.05], [0.24, 5.09, 9.47], [1.02, 2.41, 7.75], [4.26, 10.16, 10.43], [6.43, 4.71, 5.36], [3.83, 8.55, 2.15], [6.51, 5.99, 2.36], [3.71, 6.25, 4.66]], "O": [[1.83, 3.56, 9.34], [10.1, 4.15, 11.0], [4.08, 6.26, 8.89], [4.07, 10.5, 1.39], [3.42, 9.04, 8.68], [9.37, 1.79, 2.05], [7.07, 5.23, 9.56], [1.83, 7.99, 2.15], [2.49, 5.15, 6.05], [5.53, 9.32, 6.47], [7.92, 10.32, 5.11], [0.93, 6.51, 10.85], [5.53, 6.53, 5.86], [10.73, 4.51, 3.04], [8.79, 9.79, 7.99], [7.18, 7.18, 0.67], [2.3, 2.52, 3.98], [6.59, 1.83, 1.75], [6.36, 7.84, 8.66], [7.39, 2.44, 10.13], [1.72, 4.03, 1.08], [0.24, 8.69, 7.37], [0.95, 1.3, 0.78], [9.51, 0.9, 10.28], [4.95, 5.19, 0.84], [10.66, 10.68, 4.82], [4.1, 8.05, 0.06], [4.73, 4.27, 4.01], [4.77, 6.88, 2.99], [7.81, 7.58, 3.39], [7.82, 4.63, 6.96], [9.25, 9.35, 10.86], [2.24, 5.49, 3.34], [6.3, 10.5, 10.27], [7.57, 10.43, 2.11], [4.12, 2.51, 1.11], [0.24, 0.58, 8.08], [1.51, 6.27, 8.28], [10.53, 5.25, 5.69], [2.34, 10.38, 3.83], [9.53, 6.55, 9.27], [4.81, 3.29, 9.18], [5.08, 0.89, 4.62], [8.32, 1.88, 7.35], [2.97, 7.94, 5.82], [7.77, 4.91, 3.86], [0.25, 2.5, 5.76], [10.28, 9.95, 2.23], [0.98, 9.38, 10.03], [7.5, 4.38, 1.34], [5.89, 0.7, 7.69], [3.05, 2.67, 7.07], [3.07, 0.66, 9.54], [9.81, 6.73, 1.8], [8.27, 2.16, 4.58], [10.32, 3.56, 8.28], [2.6, 0.1, 6.47], [8.32, 7.56, 6.16], [10.87, 7.76, 4.71], [5.17, 9.4, 3.69], [5.76, 3.03, 6.33]], "Zn": [[4.24, 1.53, 8.22], [7.96, 3.06, 2.76], [9.39, 0.58, 8.32], [9.32, 2.79, 9.84]]}}, "density": {"method": "The volume that VASP's r²SCAN+rVV10 gave after the learned potential's quench.", "known_error": "It was 4% from the measured density (root mean square) in 45 oxide glasses and dense films.", "g_per_cm3": 6.9}, "thermal_conductivity": {"method": "Calculated by the harmonic theory of Allen and Feldman, in r²SCAN+rVV10 without spin, by our plane-wave PAW DFT code. That relaxed the cell's atoms again at its volume, to 0.003 eV/Å, and found its force constants by perturbation theory, at 500 eV and Γ. They were interpolated to 4×4×4 wavevectors, with the long-ranged forces of the Born charges. A mode's diffusivity sums its couplings to the others by the heat flux, and we gave that sum's delta function a Gaussian's standard deviation of 0.99 meV, which is four spacings of the lower half of the modes. The modes have Bose–Einstein statistics, and the structure is frozen at every temperature. Anharmonicity, the long free paths of sound waves, any electrons' heat and a film's interfaces are left out.", "known_error": "It usually reads low, and it failed its check on films. For about 55 bulk oxide glasses at room temperature, it gave a median 0.8 of the measured value, and 0.65 to 1.1 for eight in ten. About a quarter of those were measured as diffusivities, which we multiplied by our own heat capacities. For 19 oxide and nitride films the median was 0.8 too, but that range was 0.5 to 1.6, and it predicted the changes between one laboratory's films no better than assuming none. In–Zn and In–Ga–Zn oxides read 0.45 to 0.75, and no oxide of Hf or Zr could be checked. Other temperatures are nearly unchecked, and the cold values can be much lower still, as Si₃N₄'s was at 100 K.", "at_300_k_w_per_m_k": 0.861, "along_x_y_and_z_at_300_k_w_per_m_k": [0.856, 0.853, 0.873], "by_temperature_w_per_m_k": {"100 K": 0.481, "150 K": 0.636, "200 K": 0.742, "250 K": 0.813, "300 K": 0.861, "400 K": 0.917, "500 K": 0.947, "600 K": 0.965}}, "dielectric_response": {"method": "Perturbation theory in r²SCAN+rVV10 by our DFT code, on a shifted 2×2×2 mesh, with the ions' part from the harmonic modes at Γ. One soft mode can dominate that part in a cell.", "known_error": "These weren't themselves checked against measurements. In 356 oxide cells both constants were a median 2% above those of a method in VASP, whose static constant erred by about 25% against measured oxides. That one was 1.6 to 1.8 times too high for five of nine films with much La or Zr, and only 0.4 to 0.6 of the four highest measured constants, those of Nb₂O₅, SrTa₂O₆, LaLuO₃ and a bismuth borate.", "electronic_dielectric_constant": 4.55, "static_dielectric_constant": 14.0, "mean_born_charges_e": {"In": 3.25, "O": -2.17, "Zn": 2.14}}, "notes_on_the_results": {"remarks": ["3 of the 6 melts showed Bragg peaks at first, and ended amorphous only when cooled again, faster."]}, "run_times": ["r²SCAN+rVV10 relaxation, perturbation theory with a field and Allen–Feldman sums in our DFT code (103 atoms): 752 s on 16 vCPUs (AMD EPYC)."]}